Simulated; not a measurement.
{"formula": "La2Ni2In", "space_group": "Pbam", "property": "dilute substitutional solute", "of": {"solute": "Si"}, "method": {"name": "r²SCAN supercell, relaxed in a fixed cell and corrected for its strain", "program": "dft", "known_error": "In pure non-magnetic metals, plain r²SCAN missed 22 measured heats of solution by 0.13 eV on average and up to 0.5, 32 changes of volume by 0.6 Å³ and up to 3.8, with transition metals' the worst, and 18 bindings with a vacancy by 0.07 eV and up to 0.2, and all three heats at saturation were 0.3 to 0.7 eV too high; no compound was checked."}, "notes": ["One atom of Si took the place of one of Ni or In or La in a supercell of 80 atoms that repeats every 10.9 Å, and the atoms were relaxed in the fixed cell. Each of five unlike sites was calculated.", "An element's sites are numbered in the order in which the structure lists them."], "values": {"replaces": "Ni", "site": ["Ni", "4h", 0.0551, 0.0744, 0.5], "heat_of_solution_from_its_element_eV": -1.22, "chemical_potential_of_the_replaced_atom_for_that_heat_from_its_element_eV": -0.35, "heat_of_solution_at_saturation_eV": 0.6, "change_of_volume_Å3_per_solute_atom": 8.5}, "structure": {"cell": {"a": 7.619, "b": 15.439, "c": 3.889}, "sites": [["La", "4g", 0.1099, 0.2162, 0], ["La", "4g", 0.2445, 0.9641, 0], ["Ni", "4h", 0.0551, 0.0744, 0.5], ["Ni", "4h", 0.1912, 0.8185, 0.5], ["In", "4h", 0.0737, 0.6284, 0.5]], "relaxed_in": "r²SCAN", "starting_structure": "a calculated one from the Materials Project"}, "ground_state": {"method": "r²SCAN", "program": "dft", "energy_above_hull_meV_per_atom": 0, "magnetic_order": "none"}, "notes_on_the_results": {"notes": ["Its heat of solution on Ni1 is −1.22 eV, counted from Si (space group Fd-3m), so dissolving it gives off heat. That is for the growth of the host that favours the solute most, with a chemical potential, counted from the element at 0 K, of −0.35 eV for Ni, in equilibrium with solid LaNi from the Materials Project and solid La₁₁Ni₄In₉ from the Materials Project. The heat would be −0.98 eV on In, −0.96 eV on Ni2, 0.60 eV on La1 and 0.82 eV on La2, in the growth that favours each. So those differences needn't be site preferences. The Si prefers the site of Ni1 to that of In by 0.24 eV where the host is grown poorest in Ni, the site of Ni1 to that of In by 0.19 eV where it is poorest in In, and the site of Ni1 to that of In by 0.29 eV where it is poorest in La. At saturation the heat on Ni1 is 0.60 eV, with chemical potentials, counted from the elements at 0 K, of −1.77 eV for Si and −0.29 eV for Ni, in equilibrium with solid La₁₁Ni₄In₉ from the Materials Project, solid LaNi₂Si and solid La₃Ni₃Si₂ from Alexandria. That heat depends on how stable solid La₃Ni₃Si₂ really is, for which only a predicted structure was used. The higher the heat at saturation, the less dissolves.", "With the Si on Ni1, relaxing moves the nearest atoms: 2 Ni by 0.08 Å inwards. The Si ends 0.12 Å off the site, and as nearest neighbours has 2 Ni at 2.31 to 2.35 Å. By the cell's stress and the host's bulk modulus, each atom of Si would swell the crystal by 8.5 Å³, or 37% of a mean atom's volume. This state has no moments, and no run started with one on the solute.", "On In the Si would change the volume by −7.1 Å³, and has 3 Ni at 2.48 to 3.54 Å and 8 La at 3.15 to 3.61 Å. On Ni2 it would change the volume by +8.0 Å³, and has 1 Ni at 2.32 Å, 2 In at 3.01 to 3.09 Å and 6 La at 3.09 Å. On La1 it would change the volume by −17.7 Å³, ends 0.52 Å off the site, and has 6 Ni at 2.29 to 2.44 Å. On La2 it would change the volume by −12.2 Å³, ends 0.80 Å off the site, and has 6 Ni at 2.25 to 2.45 Å.", "No site between the atoms was calculated. Each cell was relaxed again after the Si had been pushed 0.3 Å off its place, so that no symmetry could hold it. That gained no more than 0.02 eV. A lower form may still have been missed. Zero-point motion and the entropy of vibrations are left out."]}, "run_times": {"this_property": ["Choice of a supercell: 2 s on 16 vCPUs (AMD EPYC).", "r²SCAN single point, 16 runs: from 48 s (20 atoms, 432 k-points) to 13 min (80 atoms, 108 k-points) on 16 vCPUs, summing to 72 min.", "r²SCAN single point (80 atoms, 108 k-points): 13 min on 32 vCPUs (Intel Xeon).", "r²SCAN relaxation in a fixed cell, 16 runs (80 atoms, 8 k-points): from 67 s (5 steps) to 3.3 min (6 steps) on 16 vCPUs, summing to 34 min.", "Together these used 35 vCPU-hours.", "Its runs, timed or not, include those on the perfect crystal, but not any shared ones behind its elements' energies and its competing phases."]}}